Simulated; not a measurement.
{"formula": "NaTbP2S6", "space_group": "P-1", "property": "surface energy and band edges", "of": {"face": "(-1 1 2)", "termination": "half a plane of S, with half a plane of S at 0.69 Å and S at 1.25 Å beneath it as cut"}, "method": {"name": "r²SCAN on a slab, with HSE06 for the band edges that are marked so", "program": "our DFT code", "known_error": "In our tests on ten faces, ionisation energies were on average 0.4 eV off in HSE06 and 0.8 in r²SCAN, and up to 1.1 and 1.7 too low (MgO), and seven faces' affinities 0.3 and 0.4 eV off on average, and up to 0.9 and 1.2; the surface energy is untested."}, "notes": ["The band edges are the crystal's own, and leave out the face's states in the gap.", "The cut isn't flat, but goes round some atoms.", "The band edges leave out the 4f levels of Tb, which may really lie in the gap and set the ionisation energy or the affinity.", "The slab is bare and stoichiometric. A learned potential (PET-OMat) chose its cut and starting positions, from which r²SCAN relaxed it, with its middle held. A reconstruction may have been missed.", "The remaining notes are on the crystal's structure and ground state.", "Tb is calculated as trivalent, with its 4f electrons held in the core, so their moment and levels are left out. Its PAW file is pslibrary's, regenerated with an added f projector that was set by agreement with VASP.", "The gap in r²SCAN is usually too narrow, but the 4f levels that are left out, above all Pr's and Tb's, can really lie inside a wide gap, and make the real one narrower still."], "values": {"surface_energy_J_per_m2": 0.28, "ionisation_energy_eV": 6.4, "electron_affinity_eV": 3.48, "ionisation_energy_hse06_eV": 6.8, "electron_affinity_hse06_eV": 3.23, "gap_at_face_eV": 2.79, "filled_surface_states_above_valence_top_eV": 0.12, "tensile_surface_stress_averaged_over_directions_N_per_m": 0.0, "outer_atoms_move_out_from_slab_middle_A": {"S": -0.17}}, "structure": {"cell": {"a": 6.945, "b": 7.171, "c": 9.165, "alpha": 87.12, "beta": 87.93, "gamma": 87.78}, "sites": [["Na", "2i", 0.0302, 0.1015, 0.223], ["Tb", "2i", 0.4789, 0.6186, 0.2484], ["P", "2i", 0.1474, 0.5393, 0.5289], ["P", "2i", 0.4344, 0.8925, 0.9356], ["S", "2i", 0.1456, 0.5346, 0.7497], ["S", "2i", 0.1957, 0.7889, 0.4285], ["S", "2i", 0.2068, 0.8008, 0.0599], ["S", "2i", 0.3327, 0.3368, 0.4525], ["S", "2i", 0.3574, 0.3168, 0.0618], ["S", "2i", 0.3724, 0.0181, 0.7412]], "relaxed_in": "r²SCAN", "starting_structure": "a calculated one from the Open Quantum Materials Database", "slab": {"atoms": 120, "thickness_A": 20.1, "surface_cell": {"a": 10.17, "b": 13.33, "gamma": 89.0}}}, "ground_state": {"method": "r²SCAN", "program": "our DFT code", "energy_above_hull_meV_per_atom": 0, "magnetic_order_without_4f_moments": "none"}, "notes_on_the_results": {"notes": ["The cut breaks 5.9 Na–S (2.86 to 3.56 Å) and 4.4 Tb–S (2.80 to 2.99 Å) bonds per nm², besides 1.5 Na–S (3.62 Å) contacts, for the two new faces together."]}, "run_times": {"this_property": ["The learned potential PET-OMat, first guess at the structure, which DFT may not use (20 atoms): 8 s on 4 vCPUs (Intel Xeon).", "The learned potential PET-OMat, screening and relaxations of candidate slabs, 3 runs (at most 128 atoms): from 68 s (1 face) to 12 min (15 faces) on 16 vCPUs, summing to 16 min.", "Our DFT code, r²SCAN relaxation in a fixed cell (40 atoms, 6 k-points, cell with vacuum, 5 steps): 5 s on one H100 GPU.", "Our DFT code, r²SCAN relaxation in a fixed cell, 5 runs (cell with vacuum): from 27 s (40 atoms, 6 k-points, 4 steps) to 2.2 min (120 atoms, 4 k-points, 7 steps) on 16 vCPUs (AMD EPYC), summing to 5.2 min.", "Our DFT code, r²SCAN single point, 4 runs: from 13 s (20 atoms, 30 k-points) to 54 s (40 atoms, 6 k-points, cell with vacuum) on 4 vCPUs, summing to 97 s.", "Our DFT code, r²SCAN single point, 8 runs (cell with vacuum): from 13 s (40 atoms, 4 k-points) to 71 s (120 atoms, 4 k-points) on 16 vCPUs (AMD EPYC), summing to 3.6 min.", "Our DFT code, r²SCAN single point with band energies, 3 runs (cell with vacuum): from 61 s (60 atoms, 6 k-points, bands at 17 k-points) to 2.6 min (120 atoms, 4 k-points, bands at 14 k-points) on 16 vCPUs (AMD EPYC), summing to 4.6 min.", "Our DFT code, r²SCAN single point with band energies, 2 runs (20 atoms, bands at 1 k-point): 11 s (18 k-points) and 13 s (24 k-points) on 4 vCPUs (AMD EPYC).", "Our DFT code, HSE06 single point with band energies (20 atoms, 24 k-points, bands at 2 k-points): 2.6 min on 32 vCPUs (AMD EPYC).", "Our DFT code, HSE06 single point, 2 runs (40 atoms, 4 k-points, cell with vacuum): 14 to 19 min each on 16 vCPUs (AMD EPYC).", "Our DFT code, HSE06 single point (80 atoms, 2 k-points, cell with vacuum): 34 min on 32 vCPUs (AMD EPYC).", "Together these used 36 vCPU-hours and 5 s of an H100.", "These runs were for 3 cuts of its faces together."]}}